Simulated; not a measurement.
{"formula": "Ca3Ni2Sn4", "space_group": "C2/m", "property": "electric field gradients and quadrupole couplings", "method": {"name": "r²SCAN", "program": "our DFT code", "known_error": "In our tests on 74 crystals, 83 quadrupole couplings of various elements lay typically 10% from the measured ones, and within 25% four times in five, though small ones can be far off."}, "notes": ["The gradients are for atoms at rest. Vzz is the tensor's principal value of largest size. A coupling is the size of eQVzz/h, for the isotope's tabulated quadrupole moment Q (Stone, IAEA, INDC(NDS)-0833, 2021). A site's number counts its element's sites in the structure's order.", "Spin–orbit coupling is left out, which can move the gradients at and beside Sn. In our tests it moved some heavy elements' by next to nothing, and Bi's in Bi₂Se₃ by over half.", "The gradient at Ni is less sure than the known error says. In our repeats of gradients over 0.3 × 10²¹ V/m² that passed our other checks, our DFT code's and VASP's sizes differed by over a quarter at 17 of 48 sites of Ni and 12 of 44 of Ir, against 4% of all others."], "caution": "Some of these results are doubtful; see the notes after them.", "values": {"sites": {"Ca1": {"Vzz_1e21_V_per_m2": 1.33, "asymmetry": 0.22, "Vzz_axis": "towards a neighbouring Sn", "isotope": "43Ca", "quadrupole_coupling_size_MHz": 1.32, "highest_NQR_line_MHz": 0.281}, "Ca2": {"Vzz_1e21_V_per_m2": -0.55, "asymmetry": 0.11, "Vzz_axis": "at 22° to its shortest bond (to Ni)", "isotope": "43Ca", "quadrupole_coupling_size_MHz": 0.543, "highest_NQR_line_MHz": 0.116}, "Ni": {"Vzz_1e21_V_per_m2": 2.08, "asymmetry": 0.47, "isotope": "61Ni", "quadrupole_coupling_size_MHz": 8.15, "highest_NQR_line_MHz": 4.22}, "Sn1": {"Vzz_1e21_V_per_m2": -16.2, "asymmetry": 0.76}, "Sn2": {"Vzz_1e21_V_per_m2": -15.4, "asymmetry": 0.41}}}, "structure": {"cell": {"a": 11.208, "b": 4.57, "c": 8.668, "beta": 105.23}, "sites": [["Ca", "2a", 0, 0, 0], ["Ca", "4i", 0.3832, 0, 0.3113], ["Ni", "4i", 0.313, 0, 0.6347], ["Sn", "4i", 0.1078, 0, 0.4091], ["Sn", "4i", 0.2882, 0, 0.9147]], "relaxed_in": "r²SCAN", "starting_structure": "a calculated one from the Alexandria database"}, "ground_state": {"method": "r²SCAN", "program": "our DFT code", "energy_above_hull_meV_per_atom": 20, "magnetic_order": "none"}, "notes_on_the_results": {"notes": ["At Ni, Sn1 and Sn2, a coarser mesh of k-points may change the gradient by up to a quarter, or by 0.04 × 10²¹ V/m² where it is small."]}, "run_times": {"this_property": ["Our DFT code, r²SCAN single point with electric field gradients, 2 runs (9 atoms): 18 s (972 k-points) and 35 s (1,920 k-points) on 16 vCPUs (AMD EPYC)."]}}